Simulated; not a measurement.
{"property": "binding energies and charge levels of a defect pair", "host": "β-Si₃N₄", "formula": "Si3N4", "space_group": "P6_3/m", "defect": "Ge on a site of Si next to an interstitial H", "symbol": "Ge_Si–H_i", "method": "The defects' values and the gaps are calculated by DFT, and not measured. The main ones are the hybrid HSE06's, with PBE0's and r²SCAN's beside them where those were obtained. The program is the DFT code, a plane-wave PAW code, at 420 eV, with one mean-value k-point in each supercell. In every functional the cell is held at r²SCAN's lattice, and the host's sites and the distances between them are r²SCAN's. At each charge r²SCAN relaxed many starts in the small cell (sites, bonds made or broken, spins and random moves), and the best of those in the main cell. HSE06 then relaxed the best few at the charges that might be stable, with further starts where a carrier might settle on one atom. PBE0, whose gap is wider, relaxed HSE06's lowest states again. Charged cells have Kumagai and Oba's correction (Phys. Rev. B 89, 195205), by our own code, with the static permittivity. Band edges are the perfect crystal's in the same functional, a hybrid's from a coarse mesh plus r²SCAN's change to a fine one, and they aren't shifted to the measured gap. As a check of the size, r²SCAN's lowest structures were relaxed again in the large cell. There is no spin–orbit coupling, dispersion term or vibrational energy. Each run's spin is collinear and fixed. Open shells with no net spin were tried only on dangling bonds in a covalent crystal, or where some moments had turned over by themselves. Holes on separate anions were mostly tried only with parallel spins, so their net spin is undecided.", "known_error": "Against 60 measured levels of pairs, most of them in Si and none a deep one in an oxide, this method's HSE06 missed by 0.09 eV on average and by at most 0.42, so close levels or spins may be in the wrong order, and 14 of the 60 came out metastable or at or beyond a band's edge. Against 18 measured binding energies HSE06 missed by 0.21 eV on average and by at most 0.74, nearly always binding too strongly. Other functionals' values weren't checked against measurements. Levels in wide-gap oxides and nitrides are probably less sure, since they move with the share of exact exchange. The large cell moved about 95% of r²SCAN's levels and bindings by 0.09 eV or less, though it tends to move a layered host's further. Searching 61 defects again, with three times the random moves, found a lower state in HSE06 for 5 of them, by 0.2 to 0.5 eV, and at 7 of 183 stable charges.", "definitions": "The two parts are nearest neighbours of their kinds of site, and an interstitial lies beside its partner or on an atom beside it. A binding energy is the separate parts' energy less the pair's, so it's positive where they attract. At a fixed charge the parts share it in the cheapest way that their counted states allow, which may leave a hole (h⁺) or an electron (e⁻) to the crystal. At a given Fermi level each has its own stable charge, and electrons come and go at that level. A neutral defect is the lowest of its neutral state and its charged ones with their carriers given to the crystal, at the band's edge or self-trapped. Each charge has the lowest sites, shape and spin that were found for it, so a level may join states on unlike sites. Levels are thermodynamic. Stable charges, structures and unlabelled values are HSE06's. A level at or just beyond an edge is of a localised state, and may lie inside the real gap, above all where HSE06's is too narrow. Another functional's values are for the same charges, from its own valence band, and may lie outside its own gap. They're left out where no such state was obtained in it, or its lowest isn't counted. A state isn't counted if a carrier has over 30% of its weight spread on the far half of the atoms, so shallow, hydrogen-like levels are missing, and such a donor or acceptor shows as charged across the gap. Nor is one in which the host breaks down at an extreme charge, by joining its anions with more holes than the parts bring or by further atoms leaving their sites, though most that have a milder charge's shape do count, as do most pairs with v_O at +2. Such states weren't searched in full. A state's energy is its cell's less the perfect cell's, with its electrons exchanged at the valence band's top and no reservoir for its atoms. Its nearest atoms are in Å from its middle. An atom's moment is the spin in its share of the cell, which can be a neighbour's dangling bond's. A small v is a vacancy.", "notes_with_values_in_HSE06_unless_they_name_another_method": ["Some of these results are doubtful; see the notes after them."], "band_gap_eV": {"HSE06": 5.78, "PBE0": 6.54, "r2SCAN": 4.99}, "binding_energies": {"at_fixed_charge": [{"reaction": "Ge_Si(0) + H_i(+1) → Ge_Si–H_i(+1)", "binding_eV": {"HSE06": 0.06, "PBE0": 0.06, "r2SCAN": 0.07, "r2SCAN_in_the_large_cell": 0.08}}, {"reaction": "Ge_Si(0) + H_i(-1) → Ge_Si–H_i(-1)", "binding_eV": {"HSE06": 0.68, "PBE0": 0.69, "r2SCAN": 0.79, "r2SCAN_in_the_large_cell": 0.82}}, {"reaction": "Ge_Si(-2) + H_i(-1) → Ge_Si–H_i(-3)", "binding_eV": {"HSE06": -0.86, "PBE0": -0.85, "r2SCAN": -0.79, "r2SCAN_in_the_large_cell": -0.77}}], "by_fermi_level_in_HSE06": [{"fermi_level": "the valence band's top", "reaction": "Ge_Si(0) + H_i(+1) → Ge_Si–H_i(+1)", "binding_eV": {"HSE06": 0.06}}, {"fermi_level": "mid-gap", "reaction": "Ge_Si(0) + H_i(+1) → Ge_Si–H_i(+1)", "binding_eV": {"HSE06": 0.06}}, {"fermi_level": "the conduction band's bottom", "reaction": "Ge_Si(-2) + H_i(-1) → Ge_Si–H_i(-3)", "binding_eV": {"HSE06": -0.86}}], "between_neutral_defects_in_HSE06": {"binding_eV": {"HSE06": 0.33}, "with_their_carriers_in_the_crystal": []}}, "stable_charges_in_HSE06": [1, -1, -3], "charge_transition_levels": [{"transition": "(+1/-1)", "above_valence_band_eV": {"HSE06": 3.02, "PBE0": 3.4, "r2SCAN": 2.32, "r2SCAN_in_the_large_cell": 2.31}, "below_conduction_band_in_HSE06_eV": 2.76}, {"transition": "(-1/-3)", "above_valence_band_eV": {"HSE06": 5.52, "PBE0": 5.9, "r2SCAN": 4.82, "r2SCAN_in_the_large_cell": 4.82}, "below_conduction_band_in_HSE06_eV": 0.26}], "levels_of_metastable_charges_between": [{"transition": "(+1/0)", "above_valence_band_eV": {"HSE06": 3.69, "r2SCAN": 2.91}, "below_conduction_band_in_HSE06_eV": 2.08}, {"transition": "(0/-1)", "above_valence_band_eV": {"HSE06": 2.34, "r2SCAN": 1.73}, "below_conduction_band_in_HSE06_eV": 3.43}, {"transition": "(-1/-2)", "above_valence_band_eV": {"HSE06": 5.77, "r2SCAN": 5.07}, "below_conduction_band_in_HSE06_eV": 0.01}, {"transition": "(-2/-3)", "above_valence_band_eV": {"HSE06": 5.26, "r2SCAN": 4.57}, "below_conduction_band_in_HSE06_eV": 0.51}], "parts_alone": {"Ge_Si": {"stable_charges_in_HSE06": [0, -2], "charge_transition_levels": [{"transition": "(0/-2)", "above_valence_band_eV": {"HSE06": 4.74, "PBE0": 5.13, "r2SCAN": 4.03, "r2SCAN_in_the_large_cell": 4.03}, "below_conduction_band_in_HSE06_eV": 1.03}], "levels_of_metastable_charges_between": [{"transition": "(0/-1)", "above_valence_band_eV": {"HSE06": 5.65, "r2SCAN": 4.94}, "below_conduction_band_in_HSE06_eV": 0.13}, {"transition": "(-1/-2)", "above_valence_band_eV": {"HSE06": 3.84, "r2SCAN": 3.12}, "below_conduction_band_in_HSE06_eV": 1.94}]}, "H_i": {"stable_charges_in_HSE06": [1, -1], "charge_transition_levels": [{"transition": "(+1/-1)", "above_valence_band_eV": {"HSE06": 3.33, "PBE0": 3.71, "r2SCAN": 2.68, "r2SCAN_in_the_large_cell": 2.68}, "below_conduction_band_in_HSE06_eV": 2.45}], "levels_of_metastable_charges_between": [{"transition": "(+1/0)", "above_valence_band_eV": {"HSE06": 3.96, "r2SCAN": 3.14}, "below_conduction_band_in_HSE06_eV": 1.82}, {"transition": "(0/-1)", "above_valence_band_eV": {"HSE06": 2.7, "r2SCAN": 2.21}, "below_conduction_band_in_HSE06_eV": 3.08}]}}, "states": [{"method": "HSE06", "charge": 1, "stable_for_fermi_levels_eV": [0.0, 3.02], "net_spin_μB": 0, "structure": "One Ge lies on a 4-fold site of Si, with 4 N at 1.79 to 1.91 Å and 1 H at 2.24 Å. One H lies between the sites, with 1 N at 1.07 Å. Those two atoms are 2.24 Å apart.", "energy_eV": {"HSE06": -3674.309}, "of_which_Kumagai_Oba_correction_eV": 0.276, "nearest_atoms": ["Ge -0.87 -0.36 0.61", "H 0.87 0.36 -0.61", "N 0.89 0.37 0.45", "N 0.82 0.34 -2.25", "N -1.65 0.15 2.14", "N -0.57 -2.13 0.60", "N -1.65 0.14 -0.94", "Si 1.05 2.18 0.60", "Si 2.31 -0.75 0.60"], "next_state_found": {"method": "HSE06", "higher_by_eV": {"HSE06": 0.05}, "net_spin_μB": 0, "structure": "One H lies between the sites, with 1 N at 1.07 Å. One Ge lies on a 4-fold site of Si, with 4 N at 1.80 to 1.85 Å. Those two atoms are 2.48 Å apart."}}, {"method": "HSE06", "charge": 0, "stable_for_fermi_levels_eV": null, "net_spin_μB": 1, "structure": "One H lies between the sites, with 1 N at 1.00 Å. One Ge lies between the sites, with 3 N at 1.85 to 1.88 Å and 1 H at 2.36 Å. A 4-fold site of Si is empty, 0.92 Å from the H and 1.44 Å from the Ge. Those two atoms are 2.36 Å apart. Its largest moments, in μB, are 0.51 on Ge and 0.14 on N.", "energy_eV": {"HSE06": -3670.617}, "of_which_Kumagai_Oba_correction_eV": 0}, {"method": "HSE06", "charge": -1, "stable_for_fermi_levels_eV": [3.02, 5.52], "net_spin_μB": 0, "structure": "One Ge lies between the sites, with 3 N at 1.95 to 2.03 Å. One H lies between the sites, with 1 N at 1.01 Å. A 4-fold site of Si is empty, 1.72 Å from the Ge and 0.87 Å from the H. Those two atoms are 2.59 Å apart.", "energy_eV": {"HSE06": -3668.273}, "of_which_Kumagai_Oba_correction_eV": 0.157, "nearest_atoms": ["Ge -1.22 -0.76 0.00", "H 1.00 0.57 0.00", "N 1.94 0.93 0.00", "N -0.77 0.55 -1.48", "N -0.77 0.55 1.48", "N 0.52 -1.65 0.00", "Si 2.04 2.62 0.00", "Si 3.21 -0.19 0.00"], "next_state_found": {"method": "HSE06", "higher_by_eV": {"HSE06": 0.54}, "net_spin_μB": 0, "structure": "One Ge lies 0.48 Å from a 4-fold site of Si, with 1 H at 1.60 Å and 4 N at 1.85 to 2.12 Å. One H lies between the sites, with 1 Ge at 1.60 Å and 4 N at 2.38 to 2.48 Å. Those two atoms are 1.60 Å apart."}}, {"method": "HSE06", "charge": -2, "stable_for_fermi_levels_eV": null, "net_spin_μB": 1, "structure": "One Ge lies between the sites, with 2 N at 1.99 to 2.07 Å. One H lies between the sites, with 1 N at 1.02 Å. A 4-fold site of Si is empty, 1.94 Å from the Ge and 0.87 Å from the H. Those two atoms are 2.80 Å apart. Its largest moments, in μB, are 0.52 on Ge.", "energy_eV": {"HSE06": -3662.502}, "of_which_Kumagai_Oba_correction_eV": 0.729}, {"method": "HSE06", "charge": -3, "stable_for_fermi_levels_eV": [5.52, 5.78], "net_spin_μB": 0, "structure": "One Ge lies between the sites, with 1 H at 1.62 Å and 2 N at 1.95 to 2.06 Å. One H lies between the sites, with 1 Ge at 1.62 Å, 4 N at 2.28 to 2.61 Å and 1 Si at 2.32 Å. A 4-fold site of Si is empty, 1.87 Å from the Ge and 3.04 Å from the H. Those two atoms are 1.62 Å apart.", "energy_eV": {"HSE06": -3657.239}, "of_which_Kumagai_Oba_correction_eV": 1.718, "nearest_atoms": ["Ge -0.39 -0.11 0.41", "H -0.74 -0.83 -1.00", "N 0.16 1.40 -0.88", "N 2.84 1.66 0.59", "N 1.35 -0.95 0.55", "N 0.26 1.63 2.20", "N 0.04 -2.97 -0.88", "Si 1.36 -1.81 -0.88"], "next_state_found": {"method": "HSE06", "higher_by_eV": {"HSE06": 0.28}, "net_spin_μB": 0, "structure": "One H lies between the sites, with 1 N at 1.01 Å. One Ge lies between the sites, with 3 N at 2.06 to 2.57 Å and 1 Si at 2.52 Å. A 4-fold site of Si is empty, 0.87 Å from the H and 2.02 Å from the Ge. Those two atoms are 2.88 Å apart. Of the host's other atoms, these have drawn together: Si–N from 3.11 to 1.85 Å. Of the host's other atoms, these have drawn apart: Si–N from 1.73 to 2.26 Å."}}, {"method": "HSE06", "charge": -4, "stable_for_fermi_levels_eV": null, "net_spin_μB": 1, "structure": "One Ge lies between the sites, with 1 H at 1.58 Å and 1 N at 1.97 Å. One H lies between the sites, with 1 Ge at 1.58 Å, 7 N at 2.49 to 2.95 Å and 4 Si at 2.53 to 2.90 Å. A 4-fold site of Si is empty, 2.26 Å from the Ge and 2.91 Å from the H. Those two atoms are 1.58 Å apart. Its largest moments, in μB, are 0.35 on Ge and 0.20 on Si.", "energy_eV": {"HSE06": -3650.63}, "of_which_Kumagai_Oba_correction_eV": 3.049}, {"method": "HSE06", "charge": -5, "stable_for_fermi_levels_eV": null, "net_spin_μB": 0, "structure": "One Ge lies between the sites, with 1 H at 1.56 Å, 1 N at 2.01 Å and 1 Si at 2.49 Å. One H lies between the sites, with 1 Ge at 1.56 Å, 5 N at 2.41 to 2.71 Å and 2 Si at 2.53 to 2.74 Å. A 4-fold site of Si is empty, 2.35 Å from the Ge and 2.76 Å from the H. Those two atoms are 1.56 Å apart. Of the host's other atoms, these have drawn together: Si–N from 3.11 to 1.81 Å. Of the host's other atoms, these have drawn apart: Si–N from 1.73 to 2.48 Å.", "energy_eV": {"HSE06": -3644.524}, "of_which_Kumagai_Oba_correction_eV": 4.748}], "search": {"charges_tried": [-5, -4, -3, -2, -1, 0, 1, 2, 3], "r2SCAN_relaxations_in_the_small_cell": 511, "r2SCAN_relaxations_in_the_main_cell": 52, "HSE06_relaxations": 20}, "host_crystal": {"lattice": "relaxed in r²SCAN", "primitive_cell_Å": ["0.0000 0.0000 -2.9056", "3.8027 -6.5865 0.0000", "-7.6055 0.0000 0.0000"], "atoms_Å": ["Si -4.0126 -3.9121 -2.1792", "Si 0.2099 -2.6744 -0.7264", "Si 1.3817 -5.4311 -0.7264", "Si -5.1844 -1.1554 -2.1792", "Si -2.2112 -1.5190 -2.1792", "Si -1.5916 -5.0676 -0.7264", "N -3.8027 -2.1955 -2.1792", "N 0.0000 -4.3910 -0.7264", "N -2.4278 -4.6168 -2.1792", "N -1.3750 -1.9697 -0.7264", "N -4.8211 -4.4109 -0.7264", "N 1.0184 -2.1756 -2.1792", "N 1.4094 -6.3806 -2.1792", "N -5.2121 -0.2059 -0.7264"], "static_permittivity_in_r2SCAN_xx_yy_zz": [7.7, 7.7, 7.7], "supercells": {"small": {"atoms": 84, "nearest_image_Å": 9.6}, "main": {"atoms": 168, "nearest_image_Å": 13.2, "matrix": [[0, 2, 1], [0, 1, -1], [-4, -1, 0]], "k_point": [0.105, -0.188, -0.292]}, "large": {"atoms": 336, "nearest_image_Å": 16.3}}}, "notes_on_the_results": {"notes_with_values_in_HSE06_unless_they_name_another_method": ["Ge_Si–H_i(-3) has more electrons than such parts usually hold, near the conduction band, so some may be the host's own."]}, "run_times": ["search of many r²SCAN relaxations, four at a time, in the small cell, 12 runs (84 to 85 atoms): 481 to 1,300 s each on 16 vCPUs (AMD EPYC).", "r²SCAN relaxation, in the main cell, 53 runs: 42 to 215 s each on 8 vCPUs (AMD EPYC, Intel Xeon).", "HSE06 band edges, in the primitive cell (14 atoms): 13 s on 32 vCPUs (AMD EPYC).", "r²SCAN band edges, in the primitive cell, 2 runs (14 atoms): 4 to 16 s each on 32 vCPUs (AMD EPYC).", "HSE06 relaxation, in the main cell, 21 runs: 5 to 16 s each on one H100.", "r²SCAN relaxation, in the large cell: 35 s on 32 vCPUs (AMD EPYC).", "r²SCAN relaxation, in the large cell, 3 runs: 5 to 6 s each on one H100.", "PBE0 relaxation, in the main cell, 4 runs: 5 to 6 s each on one H100.", "PBE0 band edges, in the primitive cell (14 atoms): 11 s on 32 vCPUs (AMD EPYC)."]}